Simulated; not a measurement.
{"formula": "AgCuHgSiS4", "space_group": "I-4", "property": "point defect", "of": {"defect": "La on Hg's site"}, "method": {"name": "HSE06 supercell at one k-point, with the atoms held where r²SCAN left them after a search in PBEsol, and corrected for its size", "program": "VASP 6.6.1, with our DFT code for the band gap and the permittivities, and pydefect 0.10.1 for the correction", "known_error": "Twenty donors' levels were 0.13 eV from measured ones on average, but the eight deeper than 0.1 eV were 0.3 off and the worst 1.2."}, "notes": ["Charges from +1 to −1 were calculated, in a supercell of 48 atoms whose images lie 10.3 Å apart. There, at one mean-value k-point, away from Γ, VASP relaxed ten defect structures with PBEsol, and then, with r²SCAN, the best at each charge that the defect held. A relaxation stops, often at its first step in the second functional, once it is predicted to gain under 4 meV more in the first or 8 meV in the second, and that gain is counted. One that runs out of steps may have up to 50 meV left. The size correction (after Kumagai and Oba) uses a static permittivity of 10.4 to 15.5 by axis.", "Only the nearest neighbours are listed, so longer bonds may be left out.", "A shallow level's depth isn't the hybrid's own, since the model takes its mass and permittivity from the study in r²SCAN.", "The remaining notes are on the crystal's structure and ground state.", "r²SCAN puts Cu's and Ag's filled d levels too high, so such a compound's gap is typically 0.6 to 1.1 eV too narrow, and can close."], "caution": "Some of these results are doubtful; see the notes after them.", "structure": {"cell": {"a": 5.574, "c": 10.657}, "sites": [["Ag", "2a", 0, 0, 0], ["Cu", "2b", 0, 0, 0.5], ["Hg", "2c", 0, 0.5, 0.25], ["Si", "2d", 0, 0.5, 0.75], ["S", "8g", 0.197, 0.2662, 0.6277]], "relaxed_in": "r²SCAN", "starting_structure": "a calculated one from the Open Quantum Materials Database"}, "values": {"host_band_gap_eV": 1.46, "stable_charges": [1, 0], "transition_levels": [{"charges": "+1/0", "above_valence_band_eV": 1.45, "below_conduction_band_eV": 0.01, "kind": "shallow donor"}]}, "ground_state": {"method": "r²SCAN", "program": "our DFT code", "energy_above_hull_meV_per_atom": 7, "magnetic_order": "none"}, "notes_on_the_results": {"notes": ["VASP then ran HSE06 on two of the defect's structures and on the perfect cell, with the atoms held. Those are the states that were stable in r²SCAN or might become so, with any other spin that lay lowest in PBEsol but that neither of the two could hold, and the hybrid hasn't tested any other charge. The valence-band top is the perfect cell's highest level, moved by r²SCAN's step from its k-point to the true top, and the gap of 1.5 eV is HSE06's by our DFT code. These values leave out spin–orbit coupling, which narrows the ground state's gap by 0.03 eV.", "As the Fermi level rises through the gap, the defect's charge goes from +1 to 0. (+1/0) is shallow: no deeper state of its electron was found, and a hydrogen-like model with a calculated band mass of 0.19 free-electron masses binds it by roughly 0.014 eV. No negative state was found to be stable in the gap.", "Counting from the valence-band top, the study from r²SCAN's energies, in the same gap, has (+1/0) shallow, about 0.014 eV from the conduction-band bottom by a hydrogen-like model.", "At a charge of +1, it has 4 S at 2.79 Å, where Hg had 4 S at 2.60 Å.", "In HSE06 some of the charge is in a band at a charge of 0, so that state is left out.", "Where La has a partly filled d or f shell, its levels are less sure, since its structures and spins come from semilocal functionals, and a hybrid too can misplace such a shell. At a charge of −1 the extra electrons spread widely from each of the search's usual starting structures that settled in PBEsol, whose conduction band lies too low. So three distorted starting structures were relaxed again at a k-point where that band lies 0.53 eV higher. None gave a settled structure with those electrons localised in the gap. A DX centre isn't ruled out.", "These further numbers aren't settled. A state at a charge of 0 isn't counted, since some of the charge is in a band. If it is counted, then by HSE06's own states, at +1 and 0, (+1/0) lies 0.38 eV inside the conduction band. The energy of so spread an electron depends on the cell. At its one k-point, the perfect crystal's lowest empty level lies 0.57 eV above the conduction-band bottom, and the electron gains up to 0.13 eV by exchange with itself."]}, "run_times": {"this_property": ["Our DFT code, r²SCAN single point (8 atoms, 4×4×4 k-mesh): 6 s on 4 vCPUs (AMD EPYC).", "Our DFT code, HSE06 single point with band energies (8 atoms, 5×5×5 k-mesh, bands at 2 k-points): 60 s on 16 vCPUs (AMD EPYC).", "Our DFT code, r²SCAN single point with band energies (8 atoms, 128 k-points, bands at 4 k-points): 11 s on 4 vCPUs (AMD EPYC).", "Our DFT code, r²SCAN DFPT Γ-point phonons, permittivity and Born charges with their ground state (8 atoms, 245 k-points, 980-point k-mesh for the density and further k-points of its own for the field's response): 62 s on 16 vCPUs (AMD EPYC).", "pydefect, finite-size charge corrections, 10 runs: 2 s each on 4 vCPUs, summing to 20 s.", "Its runs, timed or not, include those on the perfect crystal, and the semilocal search for the defect's structures."]}}